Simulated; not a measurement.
{"material": "Al₃Sc(111) on WSi-ended W₅Si₃(110) (W₅Si₃ structure)", "family": "metal films on silicides and a germanide", "design": {"metal": "Al3Sc(111)", "substrate": "W5Si3(110):WSi"}, "interface": "Al₃Sc(111) on WSi-ended W₅Si₃(110) (W₅Si₃ structure)", "metal_structure": "L1₂", "model": "A clean film on a clean face, at 0 K. It is strained to a common cell with at least six of its atoms to a layer, and never to a smaller one or a multiple of that, even where the two lattices match, so it usually meets the face at many different sites. The work of adhesion is the work to part them, or twice the metal's surface energy if that is less. The contact angle follows from it by the Young–Dupré equation.", "method": "r²SCAN+rVV10 with PAW at 450 eV, in the DFT code. The learned potential PET-MAD searched for the face's reconstruction and the film's placing, and DFT relaxed the lowest that it found, with the ceramic's lower half held and the film's outer layers rigid. There is no dipole correction. Each material's crystal and surface energy, and an insulator's band edges, were calculated once beforehand, and aren't among this design's timed runs.", "check_against_measurements": {"summary": "No measurement of wetting was found for these crystals, so the values are unchecked. On insulating oxides and halides, the same method's changes were 0.73 J/m² off, against 0.84 for predicting none.", "properties": {}}, "known_limit": "The work to part is the strained film's, while the metal's surface energy is the unstrained one. The contact angle, the cap on the work of adhesion and any interface energy therefore mix the two, and may be biased where the strain changes the film's area by over 5%, as it does in this cell. The size of that bias wasn't calculated.", "warnings": ["This face's ending names its highest atoms, or an ionic crystal's highest cation, which needn't make up its whole outer plane.", "The film is perfectly ordered, and none of its elements is let gather at a face. Its contact angle is only formal."], "work_of_adhesion_J_per_m2": 3.0, "work_to_part_J_per_m2": 3.57, "work_to_part_before_sides_relax_J_per_m2": 3.97, "work_to_part_by_PET_MAD_J_per_m2": 3.1, "given_back_as_sides_relax_J_per_m2": {"film": 0.25, "ceramic": 0.15}, "contact_angle_degrees": 0, "metal_surface_energy_J_per_m2": 1.5, "ceramic_surface_energy_mean_of_both_faces_J_per_m2": 2.75, "first_layer_above_highest_ceramic_atom_angstrom": 1.98, "first_layer_to_nearest_ceramic_atom": {"Al–W": {"least_angstrom": 2.59, "mean_angstrom": 2.66, "film_atoms": 15, "film_atoms_near_the_least": 15, "near_means_within_angstrom": 0.35}, "Al–Si": {"least_angstrom": 2.65, "mean_angstrom": 3.05, "film_atoms": 15, "film_atoms_near_the_least": 9, "near_means_within_angstrom": 0.35}, "Sc–W": {"least_angstrom": 2.81, "mean_angstrom": 2.83, "film_atoms": 5, "film_atoms_near_the_least": 5, "near_means_within_angstrom": 0.35}, "Sc–Si": {"least_angstrom": 2.75, "mean_angstrom": 3.16, "film_atoms": 5, "film_atoms_near_the_least": 3, "near_means_within_angstrom": 0.35}}, "in_the_top_angstrom_of_a_cell_of_the_bare_face": "1 Si and 2 W", "area_angstrom2": 133.9, "film_principal_strains": [-0.0132, -0.0586], "angle_as_laid_between_film_shortest_in_plane_bond_and_face_shortest_repeat_degrees": 28.8, "k_mesh": [3, 2, 1], "crystals": ["W₅Si₃ is indexed in I4/mcm, with a = 9.601 Å, c = 4.930 Å, as DFT relaxed it. It started from the Materials Project's entry mp-31219, which PET-MAD relaxed first.", "Al₃Sc is indexed in Pm-3m, with a = 4.079 Å, as DFT relaxed it. It started from the Materials Project's entry mp-2121, which PET-MAD relaxed first."], "structure_relaxed_by_PET_MAD": {"cell_angstrom": [[3.366, -9.269, 0.0], [14.445, 0.0, 0.0], [0.0, 0.0, 32.868]], "elements": ["W", "W", "W", "W", "W", "W", "W", "W", "Si", "Si", "Si", "Si", "W", "W", "W", "W", "W", "W", "W", "W", "Si", "Si", "Si", "Si", "Si", "Si", "Si", "Si", "W", "W", "W", "W", "W", "W", "W", "W", "W", "W", "W", "W", "W", "W", "W", "W", "Si", "Si", "Si", "Si", "W", "W", "W", "W", "W", "W", "W", "W", "Si", "Si", "Si", "Si", "Si", "Si", "Si", "Si", "W", "W", "W", "W", "W", "W", "W", "W", "Si", "Si", "Si", "Si", "W", "W", "W", "W", "W", "W", "W", "W", "Si", "Si", "Si", "Si", "Si", "Si", "Si", "Si", "W", "W", "W", "W", "W", "W", "W", "W", "W", "W", "W", "W", "W", "W", "W", "W", "Si", "Si", "Si", "Si", "W", "W", "W", "W", "W", "W", "W", "W", "Si", "Si", "Si", "Si", "Si", "Si", "Si", "Si", "Al", "Al", "Al", "Al", "Al", "Al", "Al", "Al", "Al", "Al", "Al", "Al", "Al", "Al", "Al", "Sc", "Sc", "Sc", "Sc", "Sc", "Al", "Al", "Al", "Al", "Al", "Al", "Al", "Al", "Al", "Al", "Al", "Al", "Al", "Al", "Al", "Sc", "Sc", "Sc", "Sc", "Sc", "Al", "Al", "Al", "Al", "Al", "Al", "Al", "Al", "Al", "Al", "Al", "Al", "Al", "Al", "Al", "Sc", "Sc", "Sc", "Sc", "Sc", "Al", "Al", "Al", "Al", "Al", "Al", "Al", "Al", "Al", "Al", "Al", "Al", "Al", "Al", "Al", "Sc", "Sc", "Sc", "Sc", "Sc"], "positions_angstrom": [[10.827, -3.87, 18.064], [3.564, -3.908, 17.945], [12.452, -8.531, 17.887], [5.301, -8.552, 17.92], [13.393, -2.957, 17.942], [6.131, -2.932, 17.964], [14.95, -7.583, 18.071], [7.823, -7.679, 17.923], [11.227, -1.12, 18.038], [4.023, -1.147, 18.058], [12.903, -5.741, 18.053], [5.712, -5.676, 18.026], [13.538, -0.367, 17.144], [6.299, -0.302, 17.077], [15.212, -4.945, 17.204], [7.979, -4.996, 17.14], [8.959, -2.014, 17.179], [1.785, -1.987, 17.038], [10.679, -6.646, 17.089], [3.472, -6.617, 17.216], [9.936, -4.272, 15.73], [2.705, -4.304, 15.668], [11.627, -8.917, 15.619], [4.377, -8.889, 15.666], [14.254, -2.711, 15.647], [7.054, -2.72, 15.672], [15.958, -7.323, 15.759], [8.713, -7.306, 15.653], [11.659, -2.308, 15.684], [4.46, -2.307, 15.694], [13.369, -6.928, 15.671], [6.122, -6.94, 15.665], [10.844, -0.001, 15.691], [3.616, -0.005, 15.646], [12.51, -4.641, 15.688], [5.291, -4.643, 15.653], [9.018, -1.979, 14.353], [1.791, -1.979, 14.337], [10.698, -6.6, 14.333], [3.463, -6.611, 14.355], [13.486, -0.341, 14.344], [6.269, -0.35, 14.332], [15.171, -4.989, 14.355], [7.964, -4.976, 14.346], [11.252, -1.159, 13.396], [4.038, -1.181, 13.386], [12.936, -5.785, 13.392], [5.716, -5.802, 13.387], [13.372, -3.008, 13.289], [6.158, -3.009, 13.291], [15.066, -7.645, 13.319], [7.839, -7.64, 13.284], [10.812, -3.94, 13.31], [3.593, -3.941, 13.292], [12.507, -8.571, 13.281], [5.273, -8.574, 13.288], [1.259, -3.482, 12.294], [8.487, -3.475, 12.296], [2.942, -8.108, 12.298], [10.168, -8.109, 12.29], [0.417, -1.156, 12.294], [7.648, -1.161, 12.294], [2.102, -5.795, 12.301], [9.327, -5.789, 12.291], [9.972, -1.624, 11.274], [2.75, -1.624, 11.274], [11.655, -6.258, 11.274], [4.432, -6.258, 11.274], [12.537, -0.693, 11.274], [5.314, -0.693, 11.274], [14.22, -5.327, 11.274], [6.997, -5.327, 11.274], [12.096, -3.476, 11.167], [4.873, -3.476, 11.167], [13.779, -8.11, 11.167], [6.556, -8.11, 11.167], [14.344, -2.659, 10.247], [7.122, -2.659, 10.247], [16.027, -7.293, 10.247], [8.805, -7.293, 10.247], [9.847, -4.292, 10.247], [2.625, -4.292, 10.247], [11.53, -8.927, 10.247], [4.308, -8.927, 10.247], [9.106, -1.939, 8.897], [1.884, -1.939, 8.897], [10.789, -6.573, 8.897], [3.567, -6.573, 8.897], [13.403, -0.378, 8.897], [6.18, -0.378, 8.897], [15.086, -5.013, 8.897], [7.863, -5.013, 8.897], [14.196, -9.26, 8.89], [6.974, -9.26, 8.89], [12.514, -4.626, 8.89], [5.291, -4.626, 8.89], [11.678, -2.325, 8.89], [4.456, -2.325, 8.89], [13.361, -6.96, 8.89], [6.139, -6.96, 8.89], [9.888, -4.277, 7.539], [2.666, -4.277, 7.539], [11.571, -8.911, 7.539], [4.349, -8.911, 7.539], [14.304, -2.674, 7.539], [7.081, -2.674, 7.539], [15.986, -7.308, 7.539], [8.764, -7.308, 7.539], [12.096, -3.475, 6.473], [4.873, -3.475, 6.473], [13.779, -8.11, 6.473], [6.556, -8.11, 6.473], [12.535, -0.694, 6.581], [5.313, -0.694, 6.581], [14.218, -5.328, 6.581], [6.996, -5.328, 6.581], [9.974, -1.622, 6.581], [2.752, -1.622, 6.581], [11.657, -6.257, 6.581], [4.434, -6.257, 6.581], [14.866, -1.159, 5.501], [7.643, -1.159, 5.501], [16.548, -5.793, 5.501], [9.326, -5.793, 5.501], [1.263, -3.476, 5.5], [8.486, -3.476, 5.5], [2.946, -8.11, 5.5], [10.169, -8.11, 5.5], [17.007, -8.222, 19.506], [15.639, -13.59, 20.262], [11.325, -10.18, 19.569], [24.977, -15.607, 20.217], [20.744, -11.892, 20.253], [13.939, -8.966, 20.216], [12.881, -14.984, 19.406], [23.336, -10.966, 20.289], [19.162, -7.092, 20.144], [18.286, -12.875, 19.954], [17.79, -15.503, 20.286], [13.503, -11.735, 20.193], [9.415, -8.322, 19.944], [22.894, -13.637, 20.216], [18.573, -10.308, 19.473], [16.054, -10.841, 20.342], [11.861, -7.123, 20.281], [11.11, -12.876, 20.188], [21.148, -9.093, 20.389], [20.321, -14.711, 20.176], [17.685, -11.251, 22.609], [13.434, -7.533, 22.623], [12.563, -13.08, 22.628], [22.791, -9.377, 22.62], [21.899, -14.945, 22.602], [15.106, -12.159, 22.65], [10.876, -8.466, 22.594], [24.462, -14.016, 22.611], [20.204, -10.327, 22.67], [15.994, -6.594, 22.636], [15.55, -9.362, 22.658], [14.675, -14.932, 22.647], [10.452, -11.242, 22.595], [20.647, -7.517, 22.618], [19.782, -13.099, 22.593], [17.222, -14.019, 22.619], [12.997, -10.303, 22.59], [8.787, -6.596, 22.548], [22.333, -12.158, 22.702], [18.089, -8.475, 22.504], [14.558, -10.627, 25.013], [10.323, -6.92, 25.013], [23.898, -12.481, 25.013], [19.663, -8.774, 25.013], [18.793, -14.335, 25.013], [17.11, -9.7, 25.013], [16.241, -15.262, 25.013], [12.006, -11.554, 25.013], [22.215, -7.847, 25.013], [21.346, -13.408, 25.013], [16.676, -12.481, 25.013], [12.44, -8.774, 25.013], [11.571, -14.335, 25.013], [21.78, -10.627, 25.013], [17.545, -6.92, 25.013], [14.993, -7.847, 25.013], [14.123, -13.408, 25.013], [9.888, -9.7, 25.013], [23.463, -15.262, 25.013], [19.228, -11.554, 25.013], [16.55, -8.156, 27.368], [15.68, -13.717, 27.368], [11.445, -10.009, 27.368], [25.02, -15.57, 27.368], [20.785, -11.863, 27.368], [13.997, -9.082, 27.368], [13.128, -14.644, 27.368], [23.337, -10.936, 27.368], [19.102, -7.229, 27.368], [18.232, -12.79, 27.368], [17.798, -15.57, 27.368], [13.562, -11.863, 27.368], [9.327, -8.156, 27.368], [22.902, -13.717, 27.368], [18.667, -10.009, 27.368], [16.115, -10.936, 27.368], [11.88, -7.229, 27.368], [11.01, -12.79, 27.368], [21.22, -9.082, 27.368], [20.35, -14.644, 27.368]]}, "structure_relaxed_by_DFT": {"cell_angstrom": [[3.366, -9.269, 0.0], [14.445, 0.0, 0.0], [0.0, 0.0, 32.868]], "elements": ["W", "W", "W", "W", "W", "W", "W", "W", "Si", "Si", "Si", "Si", "W", "W", "W", "W", "W", "W", "W", "W", "Si", "Si", "Si", "Si", "Si", "Si", "Si", "Si", "W", "W", "W", "W", "W", "W", "W", "W", "W", "W", "W", "W", "W", "W", "W", "W", "Si", "Si", "Si", "Si", "W", "W", "W", "W", "W", "W", "W", "W", "Si", "Si", "Si", "Si", "Si", "Si", "Si", "Si", "W", "W", "W", "W", "W", "W", "W", "W", "Si", "Si", "Si", "Si", "W", "W", "W", "W", "W", "W", "W", "W", "Si", "Si", "Si", "Si", "Si", "Si", "Si", "Si", "W", "W", "W", "W", "W", "W", "W", "W", "W", "W", "W", "W", "W", "W", "W", "W", "Si", "Si", "Si", "Si", "W", "W", "W", "W", "W", "W", "W", "W", "Si", "Si", "Si", "Si", "Si", "Si", "Si", "Si", "Al", "Al", "Al", "Al", "Al", "Al", "Al", "Al", "Al", "Al", "Al", "Al", "Al", "Al", "Al", "Sc", "Sc", "Sc", "Sc", "Sc", "Al", "Al", "Al", "Al", "Al", "Al", "Al", "Al", "Al", "Al", "Al", "Al", "Al", "Al", "Al", "Sc", "Sc", "Sc", "Sc", "Sc", "Al", "Al", "Al", "Al", "Al", "Al", "Al", "Al", "Al", "Al", "Al", "Al", "Al", "Al", "Al", "Sc", "Sc", "Sc", "Sc", "Sc", "Al", "Al", "Al", "Al", "Al", "Al", "Al", "Al", "Al", "Al", "Al", "Al", "Al", "Al", "Al", "Sc", "Sc", "Sc", "Sc", "Sc"], "positions_angstrom": [[10.844, -3.904, 18.004], [3.559, -3.948, 17.886], [12.379, -8.56, 17.85], [5.312, -8.585, 17.849], [13.431, -2.928, 17.879], [6.145, -2.984, 17.901], [14.957, -7.637, 18.0], [7.816, -7.677, 17.842], [11.192, -1.144, 17.99], [4.036, -1.181, 18.027], [12.919, -5.756, 17.989], [5.676, -5.719, 17.922], [13.566, -0.345, 17.163], [6.321, -0.345, 17.052], [15.284, -4.962, 17.214], [8.0, -5.0, 17.192], [8.899, -2.058, 17.189], [1.747, -2.005, 17.055], [10.602, -6.669, 17.14], [3.417, -6.671, 17.226], [9.914, -4.264, 15.711], [2.702, -4.296, 15.627], [11.632, -8.928, 15.593], [4.378, -8.89, 15.619], [14.247, -2.732, 15.615], [7.038, -2.73, 15.627], [15.938, -7.322, 15.718], [8.705, -7.328, 15.602], [11.658, -2.309, 15.66], [4.44, -2.316, 15.664], [13.346, -6.94, 15.654], [6.123, -6.947, 15.606], [10.834, -0.007, 15.653], [3.609, -0.018, 15.623], [12.499, -4.647, 15.65], [5.283, -4.648, 15.603], [9.028, -1.982, 14.353], [1.784, -1.988, 14.341], [10.709, -6.601, 14.337], [3.471, -6.614, 14.352], [13.468, -0.353, 14.342], [6.27, -0.36, 14.331], [15.152, -5.002, 14.359], [7.949, -4.987, 14.345], [11.247, -1.16, 13.376], [4.032, -1.179, 13.372], [12.932, -5.79, 13.373], [5.714, -5.806, 13.355], [13.365, -3.014, 13.285], [6.155, -3.012, 13.278], [15.07, -7.645, 13.309], [7.836, -7.644, 13.266], [10.8, -3.948, 13.306], [3.585, -3.946, 13.281], [12.502, -8.575, 13.276], [5.266, -8.582, 13.27], [1.255, -3.484, 12.292], [8.484, -3.479, 12.296], [2.941, -8.111, 12.296], [10.17, -8.112, 12.288], [0.415, -1.163, 12.292], [7.649, -1.163, 12.288], [2.102, -5.797, 12.3], [9.326, -5.792, 12.293], [9.972, -1.624, 11.274], [2.75, -1.624, 11.274], [11.655, -6.258, 11.274], [4.432, -6.258, 11.274], [12.537, -0.693, 11.274], [5.314, -0.693, 11.274], [14.22, -5.327, 11.274], [6.997, -5.327, 11.274], [12.096, -3.476, 11.167], [4.873, -3.476, 11.167], [13.779, -8.11, 11.167], [6.556, -8.11, 11.167], [14.344, -2.659, 10.247], [7.122, -2.659, 10.247], [16.027, -7.293, 10.247], [8.805, -7.293, 10.247], [9.847, -4.292, 10.247], [2.625, -4.292, 10.247], [11.53, -8.927, 10.247], [4.308, -8.927, 10.247], [9.106, -1.939, 8.897], [1.884, -1.939, 8.897], [10.789, -6.573, 8.897], [3.567, -6.573, 8.897], [13.403, -0.378, 8.897], [6.18, -0.378, 8.897], [15.086, -5.013, 8.897], [7.863, -5.013, 8.897], [14.196, -9.26, 8.89], [6.974, -9.26, 8.89], [12.514, -4.626, 8.89], [5.291, -4.626, 8.89], [11.678, -2.325, 8.89], [4.456, -2.325, 8.89], [13.361, -6.96, 8.89], [6.139, -6.96, 8.89], [9.888, -4.277, 7.539], [2.666, -4.277, 7.539], [11.571, -8.911, 7.539], [4.349, -8.911, 7.539], [14.304, -2.674, 7.539], [7.081, -2.674, 7.539], [15.986, -7.308, 7.539], [8.764, -7.308, 7.539], [12.096, -3.475, 6.473], [4.873, -3.475, 6.473], [13.779, -8.11, 6.473], [6.556, -8.11, 6.473], [12.535, -0.694, 6.581], [5.313, -0.694, 6.581], [14.218, -5.328, 6.581], [6.996, -5.328, 6.581], [9.974, -1.622, 6.581], [2.752, -1.622, 6.581], [11.657, -6.257, 6.581], [4.434, -6.257, 6.581], [14.866, -1.159, 5.501], [7.643, -1.159, 5.501], [16.548, -5.793, 5.501], [9.326, -5.793, 5.501], [1.263, -3.476, 5.5], [8.486, -3.476, 5.5], [2.946, -8.11, 5.5], [10.169, -8.11, 5.5], [16.886, -8.202, 19.627], [15.717, -13.592, 20.164], [11.43, -10.137, 19.686], [24.984, -15.54, 20.09], [20.808, -11.836, 20.146], [13.984, -8.973, 20.145], [12.964, -14.894, 19.535], [23.376, -10.916, 20.184], [19.174, -7.132, 20.053], [18.361, -12.827, 19.855], [17.836, -15.461, 20.148], [13.554, -11.763, 20.118], [9.53, -8.264, 19.74], [22.925, -13.622, 20.141], [18.624, -10.2, 19.596], [16.075, -10.85, 20.241], [11.94, -7.098, 20.208], [11.126, -12.828, 20.122], [21.235, -9.04, 20.311], [20.37, -14.684, 20.094], [17.71, -11.24, 22.503], [13.465, -7.52, 22.539], [12.603, -13.087, 22.527], [22.823, -9.371, 22.545], [21.926, -14.932, 22.498], [15.142, -12.154, 22.554], [10.911, -8.457, 22.487], [24.496, -13.998, 22.515], [20.241, -10.313, 22.551], [16.024, -6.601, 22.518], [15.569, -9.359, 22.552], [14.715, -14.917, 22.55], [10.484, -11.232, 22.503], [20.682, -7.509, 22.535], [19.815, -13.084, 22.486], [17.269, -14.013, 22.491], [13.025, -10.307, 22.463], [8.825, -6.592, 22.392], [22.367, -12.144, 22.568], [18.118, -8.47, 22.381], [14.586, -10.617, 24.903], [10.35, -6.91, 24.903], [23.926, -12.471, 24.903], [19.691, -8.763, 24.903], [18.821, -14.324, 24.903], [17.138, -9.69, 24.903], [16.269, -15.251, 24.903], [12.033, -11.544, 24.903], [22.243, -7.836, 24.903], [21.373, -13.398, 24.903], [16.703, -12.471, 24.903], [12.468, -8.763, 24.903], [11.599, -14.324, 24.903], [21.808, -10.617, 24.903], [17.573, -6.91, 24.903], [15.02, -7.836, 24.903], [14.151, -13.398, 24.903], [9.916, -9.69, 24.903], [23.491, -15.251, 24.903], [19.256, -11.544, 24.903], [16.577, -8.145, 27.258], [15.708, -13.706, 27.258], [11.472, -9.999, 27.258], [25.048, -15.56, 27.258], [20.812, -11.853, 27.258], [14.025, -9.072, 27.258], [13.155, -14.633, 27.258], [23.365, -10.926, 27.258], [19.13, -7.218, 27.258], [18.26, -12.78, 27.258], [17.825, -15.56, 27.258], [13.59, -11.853, 27.258], [9.355, -8.145, 27.258], [22.93, -13.706, 27.258], [18.695, -9.999, 27.258], [16.142, -10.926, 27.258], [11.907, -7.218, 27.258], [11.038, -12.78, 27.258], [21.247, -9.072, 27.258], [20.378, -14.633, 27.258]]}, "work_of_adhesion_is_capped": "The calculated work to part is larger than the metal's own work of cohesion, so the work of adhesion is the latter. The work to part is the interface's, and a margin of under about 0.1 J/m² doesn't settle which would break first.", "run_times": ["search of a film's placings with PET-MAD (208 atoms): 212 s on 16 vCPUs (AMD EPYC).", "r²SCAN+rVV10 relaxation of a slab, 5 runs (80 to 208 atoms): 50 to 883 s each on 16 vCPUs (AMD EPYC, Intel Xeon)."]}